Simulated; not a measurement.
{"subject": "A step of wet etching: the Si–O bond of Si(OH)₂–O in the ring Si(OH)₂O(Si(OH)₂O)₂, attacked in water by HF₂⁻, with 3 further water molecules", "context": "The cluster is a free molecule that stands for one site of strained SiO₂, with no lattice to hold it. The etchant is met in buffered and dilute HF. Clusters and etchants are crossed systematically, so this needn't be a workable etch, and one step's rate isn't a film's etch rate.", "cluster_smiles": "O[Si]1(O)O[Si](O)(O)[O:2][Si:1](O)(O)O1", "etchant_smiles": "[F-:3].F", "numbered_atoms": "1 is the centre, 2 leaves it, and 3 or an atom like it attacks. Protons on N, O, S and halogens are free to move, so the names are of the starting forms.", "total_charge": -1, "method": {"search": "A learned potential (OrbMol-v2), with a correction for the solvent that we fitted to DFT, searched at random for the complexes, intermediates and saddles, with protons passing directly or by way of the other molecules. It kept only paths on which the named etchant breaks the named bond, though a water may bind the centre too, and which leave the cluster's other bonds whole. So an attack by another of the molecules, on another bond or on a capping group may be faster. Most of that search ran on a quicker network that we taught to copy the potential, which then refined the lowest. All structures are closed shells, so no path by way of radicals, or of the solid's own electrons and holes, was searched.", "structures_and_vibrations": "B3LYP-D4 in PySCF, in a C-PCM continuum of water with SMD's radii (but at least 2 Å for metals), then converged the lowest candidates, followed each saddle downhill to both its ends by relaxations in short steps, and gave the vibrations, by differences of its forces. Its basis is def2-SVP on H to F, and def2-TZVP on heavier atoms without the main groups' f functions, with diffuse functions on N, chalcogens and halogens. Every structure, vibration and energy here is from DFT or beyond. ", "energies": "Final energies are single points by PySCF, in the def2-TZVPD basis with density fitting, in SMD's continuum of water at 25 °C, with SMD18's radii for Br and I and at least 2 Å for each metal. Elements past Kr have def2's scalar-relativistic core potentials, and there is no other relativity, no spin–orbit coupling and no counterpoise correction. The second continuum is C-PCM, with 1.2 times the van der Waals radii (1.32 Å for H, and at least 2.4 Å for metals) and no surface tensions. The values in a vacuum are on the same structures. There most ions with two or more negative charges don't bind their last electrons, which only the basis holds in. CCSD(T) is a composite estimate of its basis limit in a vacuum, with ωB97M-V's solvation energy added: Hartree–Fock in quadruple zeta, MP2's correlation extrapolated from triple and quadruple zeta (both by PySCF), and Psi4's DLPNO-CCSD(T) less its local MP2 in triple zeta, with its normal cut-offs, but for a tight one on pairs and looser ones on triples. The bases are jun-cc-pV(n+d)Z for H, B to F and Al to Cl, cc-pwCVnZ for the d block, and aug-cc-pwCVnZ less its highest diffuse shell for the heavier p block, with core potentials from Cu on. The d block's outer cores and the heavier p block's d shells are correlated, and other cores are frozen. On 14 small reactions of ours, the local approximation was 0.014 eV (0.6% of their mean size) from canonical CCSD(T) on average, and at most 0.04 eV (3%), and bound every complex a little too weakly.", "charges_and_bond_orders": "Charges, Wiberg's bond orders (both in intrinsic atomic orbitals) and frontier levels are ωB97M-V's in SMD. Atoms are numbered by their lines in that point's own structure, and angles are in degrees.", "free_energies": "A free energy adds to each method's energy the zero-point and thermal terms of a rigid rotor and harmonic oscillator, with Grimme's free-rotor entropy for soft modes, at 1 mol/L. Each state is the lowest arrangement that was found for it, with no symmetry number or entropy of conformers, so values are for one bond. Changes of conformer and of hydrogen bonds, the moves of protons away from an intermediate's centre or within the reactants' and products' complexes, and a metal's uptake of water are all taken to be fast.", "barriers_and_rates": "The barrier is the largest rise in free energy along the path, from the separate reactants, their complex, or any intermediate that is reached before that rise's top. B3LYP-D4, with estimated thermal terms, judges which minima off the path are so reached. But where such a minimum seemed deep enough to raise the barrier, and its way in lay within about 30 kJ/mol of that top, ωB97M-V at 25 °C settles it for all methods. Every method's barrier is along the path that is lowest by ωB97M-V, which needn't be its own lowest. Rates are Eyring's, with no tunnelling or recrossing. The continuum is that of pure water at 25 °C at every temperature, which is a rough stand-in for a hot or concentrated bath, and its own entropy is counted in the energy. Bringing molecules together costs a gas's entropy here, so a barrier from the separate reactants probably grows too fast with temperature, by roughly 15 kJ/mol in 100 K, and these rates give no reliable activation energy."}, "known_errors": "These calculations missed their check against measurements, in every method. On 31 measured rates of molecules in water, ωB97M-V's barriers are 13 kJ/mol (17%) off on average, which is over a hundredfold in rate. It orders 49 of 53 clearly different pairs of molecules' rates rightly, but its differences are about as far off as the measured ones are large. Against 19 etch rates of Si, Ge and their compounds, each taken as one site's barrier, it's 27 kJ/mol (30%) off, and orders only 16 of 21 clear pairs rightly, so it doesn't predict selectivities. Its 22 activation energies are 30 kJ/mol (51%) too low on average. No molecule tested an oxidation, fluoride's attack on Si, or any bond of Si or Ge but Si–O, and nothing tested HfO₂, ZrO₂, a low-k film or any III–V compound but AlN. For Si–O bonds, ωB97M-V's barriers are 13 kJ/mol (19%) too high on average for four methylsiloxanes with H₃O⁺ and OH⁻, but 30 (30%) too low against six etch rates of silica. In our own tests, three new searches in place of the one, with an earlier and less thorough way of following them up, moved 102 barriers by 4 kJ/mol (6%) on average, 13 of them by over 10, and by at most 26. Converging and vibrating the structures again in a triple-zeta basis on every atom moved 21 smaller cases' barriers by 1.2 kJ/mol (1.4%) on average, and by at most 4. The forces leave out the grid's response. Adding it, on a finer grid, moved 34 structures' free energies by 0.3 kJ/mol on average (0.4% of a typical barrier), and by at most 3.", "separate_reactants": {"about": "The zero of every level is the cluster alone at 1 mol/L, and the etchant together with its waters at 1 mol/L, each in the continuum. The etchant's waters are arranged as in a further search, for forms with fewer hydrogen bonds, whose softer vibrations lower the free energy. ", "cluster": {"centre": "Si9", "centre's_charge": 1.97, "centre's_neighbours": [{"atoms": "Si9–O8", "group": "O(Si), which leaves", "length_ang": 1.641, "bond_order": 0.7, "charge": -1.02, "hydrogen_bonds_accepted": 0}, {"atoms": "Si9–O10", "group": "OH", "length_ang": 1.623, "bond_order": 0.78, "charge": -0.9, "hydrogen_bonds_accepted": 0, "angle_from_the_leaving_atom": 112}, {"atoms": "Si9–O11", "group": "OH", "length_ang": 1.623, "bond_order": 0.77, "charge": -0.9, "hydrogen_bonds_accepted": 0, "angle_from_the_leaving_atom": 112}, {"atoms": "Si9–O12", "group": "O(Si)", "length_ang": 1.641, "bond_order": 0.7, "charge": -1.03, "hydrogen_bonds_accepted": 0, "angle_from_the_leaving_atom": 105}], "highest_filled_eV": -11.566, "lowest_empty_eV": 0.391}, "etchant_with_its_waters": {"molecules": "HF₂⁻ + 3 H₂O", "highest_filled_eV": -11.33, "imaginary_modes_counted_as_real_per_cm": ["52i"]}}, "mechanism": "associative: the centre takes a new group, and the bond breaks afterwards", "lowest_path_found": [{"point": "the reactants' complex", "molecules": "Si₃H₆O₉ + HF₂⁻ + 3 H₂O", "free_energy_at_25_C_kJ_per_mol": {"ωB97M-V": -9.5, "PBE0-D3(BJ)": -18.0, "r²SCAN-D4": -22.4, "LC-ωPBE-D3(BJ)": -3.9, "ωB97M-V in C-PCM": -15.6}, "energy_without_thermal_terms_by_ωB97M-V_kJ_per_mol": -101.3, "centre": "Si9", "centre's_charge": 1.94, "centre's_neighbours": [{"atoms": "Si9–O8", "group": "O(Si), which leaves", "length_ang": 1.645, "bond_order": 0.69, "charge": -1.03, "hydrogen_bonds_accepted": 0}, {"atoms": "Si9–O10", "group": "OH", "length_ang": 1.62, "bond_order": 0.79, "charge": -0.93, "hydrogen_bonds_accepted": 0, "angle_from_the_leaving_atom": 112}, {"atoms": "Si9–O11", "group": "OH", "length_ang": 1.621, "bond_order": 0.79, "charge": -0.94, "hydrogen_bonds_accepted": 0, "angle_from_the_leaving_atom": 112}, {"atoms": "Si9–O12", "group": "O(Si)", "length_ang": 1.646, "bond_order": 0.69, "charge": -1.03, "hydrogen_bonds_accepted": 0, "angle_from_the_leaving_atom": 105}]}, {"point": "saddle 1", "what": "Between the two ends of its descents, Si9–F14 forms.", "unstable_mode_per_cm": "157i", "that_mode_mostly_changes": ["Si9–F14"], "free_energy_at_25_C_kJ_per_mol": {"ωB97M-V": 39.0, "PBE0-D3(BJ)": 35.9, "r²SCAN-D4": 25.6, "LC-ωPBE-D3(BJ)": 45.4, "ωB97M-V in C-PCM": 32.8}, "energy_without_thermal_terms_by_ωB97M-V_kJ_per_mol": -51.1, "centre": "Si9", "centre's_charge": 1.92, "centre's_neighbours": [{"atoms": "Si9–O8", "group": "O(Si), which leaves", "length_ang": 1.669, "bond_order": 0.65, "charge": -1.03, "hydrogen_bonds_accepted": 0}, {"atoms": "Si9–O10", "group": "OH", "length_ang": 1.651, "bond_order": 0.71, "charge": -0.88, "hydrogen_bonds_accepted": 1, "angle_from_the_leaving_atom": 99}, {"atoms": "Si9–O11", "group": "OH", "length_ang": 1.642, "bond_order": 0.76, "charge": -0.91, "hydrogen_bonds_accepted": 0, "angle_from_the_leaving_atom": 100}, {"atoms": "Si9–O12", "group": "O(Si)", "length_ang": 1.644, "bond_order": 0.69, "charge": -1.02, "hydrogen_bonds_accepted": 0, "angle_from_the_leaving_atom": 103}, {"atoms": "Si9–F14", "group": "F", "length_ang": 2.297, "bond_order": 0.18, "charge": -0.69, "hydrogen_bonds_accepted": 1, "angle_from_the_leaving_atom": 175}]}, {"point": "intermediate 1", "what": "an adduct", "molecules": "Si₃H₆O₉F⁻ + HF + 3 H₂O", "free_energy_at_25_C_kJ_per_mol": {"ωB97M-V": 19.5, "PBE0-D3(BJ)": 19.7, "r²SCAN-D4": 7.6, "LC-ωPBE-D3(BJ)": 27.9, "ωB97M-V in C-PCM": 14.5}, "energy_without_thermal_terms_by_ωB97M-V_kJ_per_mol": -78.7, "centre": "Si9", "centre's_charge": 1.91, "centre's_neighbours": [{"atoms": "Si9–O8", "group": "O(Si), which leaves", "length_ang": 1.777, "bond_order": 0.51, "charge": -1.02, "hydrogen_bonds_accepted": 1}, {"atoms": "Si9–O10", "group": "OH", "length_ang": 1.686, "bond_order": 0.68, "charge": -0.88, "hydrogen_bonds_accepted": 1, "angle_from_the_leaving_atom": 88}, {"atoms": "Si9–O11", "group": "OH", "length_ang": 1.688, "bond_order": 0.68, "charge": -0.88, "hydrogen_bonds_accepted": 1, "angle_from_the_leaving_atom": 89}, {"atoms": "Si9–O12", "group": "O(Si)", "length_ang": 1.673, "bond_order": 0.66, "charge": -1.03, "hydrogen_bonds_accepted": 0, "angle_from_the_leaving_atom": 95}, {"atoms": "Si9–F14", "group": "F", "length_ang": 1.737, "bond_order": 0.48, "charge": -0.66, "hydrogen_bonds_accepted": 0, "angle_from_the_leaving_atom": 175}]}, {"point": "saddle 2", "what": "Between the two ends of its descents, Si9–O8 breaks and H24 moves from F14 to O8.", "unstable_mode_per_cm": "180i", "that_mode_mostly_changes": ["F14–H24", "O8–H24"], "free_energy_at_25_C_kJ_per_mol": {"ωB97M-V": 35.6, "PBE0-D3(BJ)": 34.0, "r²SCAN-D4": 21.1, "LC-ωPBE-D3(BJ)": 44.4, "ωB97M-V in C-PCM": 28.0}, "energy_without_thermal_terms_by_ωB97M-V_kJ_per_mol": -61.6, "centre": "Si9", "centre's_charge": 1.93, "centre's_neighbours": [{"atoms": "Si9–O8", "group": "OH(Si), which leaves", "length_ang": 1.981, "bond_order": 0.35, "charge": -0.92, "hydrogen_bonds_accepted": 0}, {"atoms": "Si9–O10", "group": "OH", "length_ang": 1.662, "bond_order": 0.72, "charge": -0.9, "hydrogen_bonds_accepted": 1, "angle_from_the_leaving_atom": 87}, {"atoms": "Si9–O11", "group": "OH", "length_ang": 1.669, "bond_order": 0.7, "charge": -0.87, "hydrogen_bonds_accepted": 1, "angle_from_the_leaving_atom": 84}, {"atoms": "Si9–O12", "group": "O(Si)", "length_ang": 1.647, "bond_order": 0.69, "charge": -1.02, "hydrogen_bonds_accepted": 0, "angle_from_the_leaving_atom": 90}, {"atoms": "Si9–F13", "group": "F", "length_ang": 1.684, "bond_order": 0.52, "charge": -0.64, "hydrogen_bonds_accepted": 0, "angle_from_the_leaving_atom": 177}], "other_changing_bonds": [{"atoms": "O8–H24", "length_ang": 1.141, "bond_order": 0.48}, {"atoms": "F14–H24", "length_ang": 1.213, "bond_order": 0.34}]}, {"point": "the products' complex", "molecules": "Si₃H₇O₉F + F⁻ + 3 H₂O", "free_energy_at_25_C_kJ_per_mol": {"ωB97M-V": 1.9, "PBE0-D3(BJ)": -8.3, "r²SCAN-D4": -17.5, "LC-ωPBE-D3(BJ)": 9.8, "ωB97M-V in C-PCM": -8.0}, "energy_without_thermal_terms_by_ωB97M-V_kJ_per_mol": -93.6, "centre": "Si9", "centre's_charge": 2.01, "centre's_neighbours": [{"atoms": "Si9–O8", "group": "OH(Si), which leaves", "length_ang": 3.614, "bond_order": 0, "charge": -0.91, "hydrogen_bonds_accepted": 1}, {"atoms": "Si9–O10", "group": "OH", "length_ang": 1.613, "bond_order": 0.8, "charge": -0.95, "hydrogen_bonds_accepted": 0}, {"atoms": "Si9–O11", "group": "OH", "length_ang": 1.621, "bond_order": 0.78, "charge": -0.94, "hydrogen_bonds_accepted": 0}, {"atoms": "Si9–O12", "group": "O(Si)", "length_ang": 1.619, "bond_order": 0.71, "charge": -1.03, "hydrogen_bonds_accepted": 0}, {"atoms": "Si9–F14", "group": "F", "length_ang": 1.608, "bond_order": 0.62, "charge": -0.59, "hydrogen_bonds_accepted": 0}]}], "barrier": {"at_25_C_kJ_per_mol": {"ωB97M-V": 48.5, "PBE0-D3(BJ)": 53.9, "r²SCAN-D4": 48.0, "LC-ωPBE-D3(BJ)": 49.2, "ωB97M-V in C-PCM": 48.4}, "range_over_the_methods_kJ_per_mol": 5.9, "that_range_as_percent_of_ωB97M-V's_barrier": 12, "by_ωB97M-V_it_runs": "from the reactants' complex to saddle 1", "its_parts_by_ωB97M-V_kJ_per_mol": {"energy_in_a_vacuum": -10.0, "the_continuum": 60.3, "zero_point_energy": -3.7, "thermal_enthalpy": -1.8, "minus_T_times_entropy": 3.7}, "the_same_rise_by_the_structures'_B3LYP-D4_kJ_per_mol": 58.0}, "rates": [{"celsius": 25, "barrier_by_ωB97M-V_kJ_per_mol": 48.5, "log10_of_the_rate_per_second_with_1_mol_per_L_of_etchant": {"ωB97M-V": 4.3, "PBE0-D3(BJ)": 3.4, "r²SCAN-D4": 4.4, "LC-ωPBE-D3(BJ)": 4.2, "ωB97M-V in C-PCM": 4.3}, "log10_of_the_dilute_rate_constant_from_the_separate_reactants_by_ωB97M-V_L_per_mol_s": 6.0}, {"celsius": 80, "barrier_by_ωB97M-V_kJ_per_mol": 53.7, "log10_of_the_rate_per_second_with_1_mol_per_L_of_etchant": {"ωB97M-V": 4.9, "PBE0-D3(BJ)": 4.8, "r²SCAN-D4": 5.7, "LC-ωPBE-D3(BJ)": 4.0, "ωB97M-V in C-PCM": 5.6}}], "another_path": {"mechanism": "associative: the centre takes a new group, and the bond breaks afterwards", "points": ["the reactants' complex", "saddle 1", "intermediate 1", {"point": "saddle 3", "what": "Between the two ends of its descents, H24 moves from O17 to O8 and H29 moves from F13 to O17.", "unstable_mode_per_cm": "618i", "that_mode_mostly_changes": ["O17–H24", "O8–H24"], "free_energy_at_25_C_kJ_per_mol": {"ωB97M-V": 40.1, "PBE0-D3(BJ)": 35.2, "r²SCAN-D4": 19.9, "LC-ωPBE-D3(BJ)": 44.9, "ωB97M-V in C-PCM": 34.3}, "energy_without_thermal_terms_by_ωB97M-V_kJ_per_mol": -57.1, "centre": "Si9", "centre's_charge": 1.92, "centre's_neighbours": [{"atoms": "Si9–O8", "group": "OH(Si), which leaves", "length_ang": 1.894, "bond_order": 0.4, "charge": -0.92, "hydrogen_bonds_accepted": 0}, {"atoms": "Si9–O10", "group": "OH", "length_ang": 1.671, "bond_order": 0.7, "charge": -0.89, "hydrogen_bonds_accepted": 1, "angle_from_the_leaving_atom": 85}, {"atoms": "Si9–O11", "group": "OH", "length_ang": 1.675, "bond_order": 0.7, "charge": -0.88, "hydrogen_bonds_accepted": 1, "angle_from_the_leaving_atom": 87}, {"atoms": "Si9–O12", "group": "O(Si)", "length_ang": 1.652, "bond_order": 0.68, "charge": -1.02, "hydrogen_bonds_accepted": 0, "angle_from_the_leaving_atom": 92}, {"atoms": "Si9–F14", "group": "F", "length_ang": 1.704, "bond_order": 0.51, "charge": -0.65, "hydrogen_bonds_accepted": 0, "angle_from_the_leaving_atom": 175}], "other_changing_bonds": [{"atoms": "O8–H24", "length_ang": 1.182, "bond_order": 0.44}, {"atoms": "F13–H29", "length_ang": 1.484, "bond_order": 0.18}, {"atoms": "O17–H24", "length_ang": 1.246, "bond_order": 0.39}, {"atoms": "O17–H29", "length_ang": 1.025, "bond_order": 0.66}]}, {"point": "intermediate 2", "what": "an adduct", "molecules": "Si₃H₆O₉F⁻ + HF + 3 H₂O", "free_energy_at_25_C_kJ_per_mol": {"ωB97M-V": 28.6, "PBE0-D3(BJ)": 26.8, "r²SCAN-D4": 14.6, "LC-ωPBE-D3(BJ)": 36.6, "ωB97M-V in C-PCM": 20.7}, "energy_without_thermal_terms_by_ωB97M-V_kJ_per_mol": -62.0, "centre": "Si9", "centre's_charge": 1.93, "centre's_neighbours": [{"atoms": "Si9–O8", "group": "OH(Si), which leaves", "length_ang": 1.927, "bond_order": 0.39, "charge": -0.94, "hydrogen_bonds_accepted": 0}, {"atoms": "Si9–O10", "group": "OH", "length_ang": 1.654, "bond_order": 0.75, "charge": -0.92, "hydrogen_bonds_accepted": 0, "angle_from_the_leaving_atom": 89}, {"atoms": "Si9–O11", "group": "OH", "length_ang": 1.678, "bond_order": 0.68, "charge": -0.88, "hydrogen_bonds_accepted": 1, "angle_from_the_leaving_atom": 86}, {"atoms": "Si9–O12", "group": "O(Si)", "length_ang": 1.66, "bond_order": 0.67, "charge": -1.03, "hydrogen_bonds_accepted": 0, "angle_from_the_leaving_atom": 91}, {"atoms": "Si9–F13", "group": "F", "length_ang": 1.698, "bond_order": 0.51, "charge": -0.65, "hydrogen_bonds_accepted": 0, "angle_from_the_leaving_atom": 177}], "imaginary_modes_counted_as_real_per_cm": ["150i"]}, {"point": "saddle 4", "what": "Between the two ends of its descents, Si9–O8 breaks.", "unstable_mode_per_cm": "91i", "that_mode_mostly_changes": ["O8–Si9"], "free_energy_at_25_C_kJ_per_mol": {"ωB97M-V": 38.8, "PBE0-D3(BJ)": 39.2, "r²SCAN-D4": 26.2, "LC-ωPBE-D3(BJ)": 49.0, "ωB97M-V in C-PCM": 32.0}, "energy_without_thermal_terms_by_ωB97M-V_kJ_per_mol": -61.4, "centre": "Si9", "centre's_charge": 1.96, "centre's_neighbours": [{"atoms": "Si9–O8", "group": "OH(Si), which leaves", "length_ang": 2.187, "bond_order": 0.24, "charge": -0.87, "hydrogen_bonds_accepted": 0}, {"atoms": "Si9–O10", "group": "OH", "length_ang": 1.651, "bond_order": 0.72, "charge": -0.88, "hydrogen_bonds_accepted": 1, "angle_from_the_leaving_atom": 80}, {"atoms": "Si9–O11", "group": "OH", "length_ang": 1.654, "bond_order": 0.72, "charge": -0.87, "hydrogen_bonds_accepted": 1, "angle_from_the_leaving_atom": 82}, {"atoms": "Si9–O12", "group": "O(Si)", "length_ang": 1.627, "bond_order": 0.72, "charge": -1.02, "hydrogen_bonds_accepted": 0, "angle_from_the_leaving_atom": 87}, {"atoms": "Si9–F14", "group": "F", "length_ang": 1.658, "bond_order": 0.56, "charge": -0.62, "hydrogen_bonds_accepted": 0, "angle_from_the_leaving_atom": 175}]}, "the products' complex"], "barrier_at_25_C_kJ_per_mol": {"ωB97M-V": 49.6, "PBE0-D3(BJ)": 57.2, "r²SCAN-D4": 48.7, "LC-ωPBE-D3(BJ)": 52.9, "ωB97M-V in C-PCM": 49.9}}, "net_reaction": {"about": "That bond's reaction with the neutral reagent, between separate molecules in the continuum with no explicit water, each at 1 mol/L but for water, which is pure. Against eight measured equilibria, ωB97M-V's net reactions are 28 kJ/mol (109%) too favourable for the four in which HF replaces a borate's OH, and 6 (47%) off on average for the rest. Against the NBS tables (Wagman et al., J. Phys. Chem. Ref. Data 11, Suppl. 2, 1982), ωB97M-V in SMD hydrates a lone HF 14 kJ/mol (43%) too weakly, and a water 4 kJ/mol (16%) too strongly, which by itself makes the side with HF too high.", "smiles": "F + O[Si]1(O)O[Si](O)(O)O[Si](O)(O)O1 >> O[Si](O)(O)O[Si](O)(O)O[Si](O)(O)F", "free_energy_at_25_C_kJ_per_mol": {"ωB97M-V": -16.0, "PBE0-D3(BJ)": -17.2, "r²SCAN-D4": -23.5, "LC-ωPBE-D3(BJ)": -12.3, "CCSD(T)": -16.3, "ωB97M-V in C-PCM": -15.2}, "energy_without_thermal_terms_by_ωB97M-V_kJ_per_mol": -52.6}, "starts_in_the_search": 10418, "doubts": ["Some of these results are doubtful; see the notes after them."], "series": ["Rings of O and Si(OH)₂, in which what changes is the ring's size", "Si(OH)₂–O in the ring Si(OH)₂O(Si(OH)₂O)₂ with each etchant"], "structures_ang": {"the separate cluster": ["O -1.365 0.629 2.575", "Si -0.656 -0.377 1.513", "O -0.654 -1.864 2.163", "O 0.905 0.008 1.212", "Si 1.761 0.361 -0.142", "O 2.488 1.808 -0.048", "O 3.003 -0.659 -0.368", "O 0.673 0.294 -1.368", "Si -0.931 -0.030 -1.479", "O -1.759 1.186 -2.164", "O -1.233 -1.283 -2.465", "O -1.417 -0.318 0.061", "H -1.578 1.537 2.313", "H -1.453 -2.209 2.589", "H 1.957 2.606 0.093", "H 2.837 -1.610 -0.444", "H -1.753 2.063 -1.753", "H -0.822 -2.143 -2.287"], "the reactants' complex": ["O 2.975 -0.205 0.139", "Si 1.663 -0.046 -0.808", "O 2.204 -0.006 -2.333", "O 0.827 1.313 -0.409", "Si -0.487 1.566 0.552", "O -1.441 2.740 -0.011", "O -0.013 2.018 2.041", "O -1.267 0.118 0.587", "Si -0.926 -1.388 0.019", "O -1.032 -2.503 1.190", "O -1.978 -1.847 -1.125", "O 0.603 -1.281 -0.579", "F 0.252 -0.126 -4.126", "F -1.828 -0.202 -3.139", "O 0.588 -2.025 3.326", "O 1.993 0.250 2.658", "O -2.667 2.177 -2.298", "H 2.784 -0.073 1.101", "H 1.524 -0.048 -3.049", "H -1.909 2.567 -0.879", "H 0.721 1.466 2.410", "H -0.463 -2.378 1.990", "H -1.989 -1.274 -1.937", "H -0.709 -0.163 -3.670", "H 1.164 -2.781 3.526", "H 0.072 -1.884 4.136", "H 1.538 -0.575 2.956", "H 2.612 0.481 3.368", "H -2.350 1.301 -2.634", "H -2.459 2.809 -3.003"], "saddle 1": ["O -1.531 -2.439 1.232", "Si -0.619 -1.618 0.176", "O -1.141 -2.004 -1.317", "O 0.977 -2.003 0.307", "Si 2.310 -1.066 0.075", "O 2.927 -1.312 -1.409", "O 3.521 -1.485 1.084", "O 1.818 0.467 0.305", "Si 0.371 1.200 0.696", "O 0.344 2.374 -0.465", "O 0.684 1.622 2.252", "O -0.716 -0.011 0.465", "F -2.372 -0.986 3.269", "F -1.527 2.373 1.243", "O -3.249 1.016 2.371", "O 0.764 -1.107 -3.053", "O 0.550 1.577 -3.104", "H -1.839 -1.952 2.037", "H -0.531 -1.733 -2.049", "H 2.250 -1.284 -2.132", "H 3.424 -1.303 2.030", "H -0.439 2.940 -0.357", "H -0.053 2.128 2.632", "H -3.931 0.797 1.717", "H -2.768 -0.067 2.848", "H -2.533 1.573 1.876", "H 0.778 -1.450 -3.960", "H 0.671 -0.117 -3.134", "H 1.353 1.981 -3.466", "H 0.505 1.891 -2.170"], "intermediate 1": ["O -2.752 0.633 -2.728", "Si -1.336 0.391 -1.953", "O -0.245 0.229 -3.149", "O -0.981 1.669 -0.982", "Si -0.192 1.635 0.467", "O -1.114 2.303 1.630", "O 1.129 2.594 0.415", "O 0.196 0.081 0.730", "Si -0.512 -1.496 0.318", "O 1.047 -2.054 0.003", "O -1.257 -1.524 1.833", "O -1.384 -0.916 -0.988", "F 3.502 1.297 -0.371", "F -1.128 -3.093 0.024", "O 2.114 -0.538 -2.084", "O -2.943 0.530 2.478", "O 2.795 -0.064 1.462", "H -3.542 0.818 -2.200", "H 0.668 -0.025 -2.842", "H -1.860 1.737 1.965", "H 1.930 2.278 -0.045", "H 1.068 -2.994 -0.228", "H -1.732 -2.353 1.992", "H 1.816 -0.113 1.275", "H 1.821 -1.109 -1.336", "H 2.611 0.183 -1.655", "H -2.388 -0.263 2.272", "H -3.710 0.462 1.888", "H 3.263 0.680 0.442", "H 3.117 -0.975 1.365"], "saddle 2": ["O 0.219 -2.163 -3.203", "Si -0.046 -0.928 -2.175", "O -0.410 0.332 -3.132", "O -1.258 -1.302 -1.134", "Si -1.481 -0.921 0.448", "O -2.802 -0.001 0.652", "O -1.690 -2.258 1.340", "O -0.123 -0.079 0.881", "Si 1.730 0.047 0.191", "O 1.605 1.693 0.384", "O 2.099 -0.976 1.458", "O 1.245 -0.601 -1.243", "F 3.335 0.165 -0.307", "F -0.391 1.832 2.216", "O -2.188 2.598 0.288", "O -0.149 2.613 -1.674", "O 0.686 -3.268 2.037", "H 0.321 -3.058 -2.846", "H -0.342 1.223 -2.703", "H -2.699 0.967 0.433", "H -0.857 -2.724 1.630", "H 0.944 2.008 1.035", "H 3.048 -1.164 1.528", "H -0.300 0.792 1.597", "H -1.569 2.666 -0.473", "H -1.588 2.547 1.064", "H 0.582 2.435 -1.041", "H 0.093 3.433 -2.130", "H 0.750 -3.445 2.988", "H 1.236 -2.462 1.887"], "the products' complex": ["O -3.035 1.248 -2.203", "Si -1.641 0.749 -1.514", "O -0.430 0.939 -2.574", "O -1.367 1.576 -0.142", "Si -0.526 1.837 1.232", "O -1.396 2.853 2.173", "O 0.883 2.585 0.977", "O -0.333 0.384 1.976", "Si -1.998 -2.053 -0.110", "O -0.865 -3.169 -0.379", "O -2.116 -1.533 1.421", "O -1.866 -0.821 -1.152", "F 2.845 1.189 0.219", "F -3.394 -2.793 -0.405", "O 1.952 -0.001 -1.866", "O 1.615 -2.338 -0.395", "O 2.088 -0.688 1.800", "H -3.086 2.147 -2.560", "H 0.484 0.618 -2.327", "H -2.352 2.718 2.248", "H 1.685 2.057 0.658", "H 0.098 -2.869 -0.394", "H -1.470 -0.836 1.713", "H 0.574 -0.041 1.992", "H 2.348 0.504 -1.092", "H 2.619 0.017 -2.569", "H 1.807 -1.916 0.472", "H 1.722 -1.594 -1.033", "H 2.516 0.026 1.242", "H 2.639 -0.794 2.590"], "saddle 3": ["O -2.764 0.752 -2.556", "Si -1.311 0.439 -1.890", "O -0.193 0.302 -3.062", "O -0.996 1.689 -0.875", "Si -0.129 1.693 0.520", "O -1.007 2.295 1.741", "O 1.203 2.600 0.413", "O 0.295 0.097 0.747", "Si -0.523 -1.557 0.318", "O 1.034 -2.095 0.037", "O -1.221 -1.492 1.839", "O -1.344 -0.892 -0.952", "F 3.260 1.392 -0.473", "F -1.177 -3.105 0.034", "O 2.149 -0.462 -2.026", "O -2.907 0.585 2.507", "O 2.615 -0.081 1.425", "H -3.055 0.236 -3.322", "H 0.720 0.032 -2.748", "H -1.786 1.751 2.044", "H 2.030 2.207 -0.007", "H 1.083 -3.038 -0.177", "H -1.717 -2.297 2.054", "H 1.407 -0.038 1.124", "H 1.866 -1.097 -1.335", "H 2.585 0.268 -1.517", "H -2.372 -0.216 2.292", "H -3.668 0.549 1.907", "H 3.030 0.483 0.677", "H 2.893 -0.998 1.261"], "intermediate 2": ["O 0.818 -2.110 -3.128", "Si 0.202 -0.959 -2.151", "O -0.699 -0.034 -3.136", "O -0.716 -1.622 -0.956", "Si -1.066 -1.027 0.536", "O -2.497 -0.252 0.506", "O -1.202 -2.196 1.644", "O 0.163 0.032 0.861", "Si 1.946 0.139 0.139", "O 2.069 1.684 0.716", "O 2.277 -1.218 1.068", "O 1.364 -0.114 -1.395", "F 3.550 0.213 -0.414", "F -0.407 2.047 1.907", "O -1.109 3.424 -0.325", "O -2.394 1.448 -1.624", "O 1.020 -2.556 3.051", "H 1.516 -2.686 -2.785", "H -1.341 0.573 -2.682", "H -2.611 0.380 -0.248", "H -0.404 -2.415 2.205", "H 1.307 2.067 1.184", "H 3.189 -1.529 0.959", "H -0.183 1.037 1.438", "H -1.653 4.196 -0.107", "H -0.894 3.005 0.538", "H -3.208 1.775 -2.036", "H -1.959 2.239 -1.200", "H 1.356 -3.465 3.056", "H 1.568 -2.077 2.379"], "saddle 4": ["O -2.640 0.593 -2.875", "Si -1.265 0.365 -2.037", "O -0.103 0.196 -3.153", "O -0.980 1.625 -1.026", "Si -0.135 1.733 0.379", "O -1.059 2.384 1.542", "O 1.190 2.641 0.244", "O 0.261 0.147 0.700", "Si -0.665 -1.758 0.150", "O 0.929 -2.150 -0.025", "O -1.333 -1.586 1.654", "O -1.370 -0.952 -1.074", "F 3.236 1.425 -0.540", "F -1.292 -3.258 -0.172", "O 2.194 -0.488 -2.003", "O -2.907 0.612 2.344", "O 2.725 -0.010 1.562", "H -3.458 0.787 -2.394", "H 0.805 -0.034 -2.791", "H -1.801 1.813 1.883", "H 2.036 2.209 -0.121", "H 1.097 -3.088 -0.205", "H -1.843 -2.361 1.939", "H 1.176 -0.004 1.106", "H 1.875 -1.108 -1.316", "H 2.608 0.258 -1.490", "H -2.388 -0.205 2.168", "H -3.052 0.619 3.302", "H 3.079 0.500 0.780", "H 3.080 -0.907 1.469"]}, "notes_on_the_results": {"doubts": ["For intermediate 2: a further imaginary mode of 150i cm⁻¹ remained, though it was pushed along that mode and relaxed again."]}, "run_times": ["search by a learned potential (OrbMol-v2) plus a model of solvation (30 atoms): 602 s on 32 vCPUs (Intel Xeon).", "convergence of saddles, with the descents to their ends, by B3LYP-D4 in C-PCM water, in PySCF, 4 runs (30 atoms): 1,122 to 1,306 s each on 16 vCPUs (AMD EPYC, Intel Xeon).", "relaxation of the lowest candidates by B3LYP-D4 in C-PCM water, in PySCF, 7 runs (30 atoms): 101 to 753 s each on 16 vCPUs (AMD EPYC).", "vibrations by B3LYP-D4 in C-PCM water, in PySCF, 9 runs (30 atoms): 806 to 1,471 s each on 32 vCPUs (AMD EPYC).", "def2-TZVPD single points in PySCF, in four functionals in SMD water, and in ωB97M-V also in C-PCM and a vacuum, 9 runs (30 atoms): 900 to 1,363 s each on 8 vCPUs (AMD EPYC, Intel Xeon).", "search by a learned potential (OrbMol-v2) plus a model of solvation, 4 runs (12 to 20 atoms): 138 to 333 s each on 16 vCPUs (AMD EPYC).", "relaxation of the lowest candidates by B3LYP-D4 in C-PCM water, in PySCF, 2 runs (18 to 20 atoms): 307 to 532 s each on 8 vCPUs (AMD EPYC).", "vibrations by B3LYP-D4 in C-PCM water, in PySCF, 2 runs (18 to 20 atoms): 347 to 514 s each on 16 vCPUs (AMD EPYC).", "relaxation of the lowest candidates by B3LYP-D4 in C-PCM water, in PySCF, 5 runs (2 to 12 atoms): 12 to 130 s each on 4 vCPUs (AMD EPYC, Intel Xeon).", "vibrations by B3LYP-D4 in C-PCM water, in PySCF, 4 runs (2 to 12 atoms): 7 to 189 s each on 4 vCPUs (AMD EPYC, Intel Xeon).", "def2-TZVPD single points in PySCF, in four functionals in SMD water, and in ωB97M-V also in C-PCM and a vacuum, 5 runs (2 to 20 atoms): 11 to 915 s each on 4 vCPUs (AMD EPYC, Intel Xeon).", "search by a learned potential (OrbMol-v2) plus a model of solvation (2 atoms): 11 s on 4 vCPUs (AMD EPYC)."]}